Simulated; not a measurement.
{"material": "amorphous Ge₀.₈Sc₀.₂O₁.₉ on GaN", "family": "amorphous insulators on GaN and silicon carbide", "design": {"channel": "GaN", "host": "Ge", "guest": "Sc", "share": 0.2, "nitrogen": 0}, "what": "one periodic stack of amorphous Ge₀.₈Sc₀.₂O₁.₉ and GaN(0001), with two interfaces", "formula": "Ga120Sc8Ge32H18N120O85", "method": "Quenched from the melt with the learned potential PET-MAD, and partly relaxed in r²SCAN with the channel's inner planes held. The barriers use this stack's line-up, HSE06 edges for the channel, and dielectric-dependent PBE0 edges for the vibrating glass. The channel is two mirrored halves, whose backs are capped with hydrogen and face each other across a gap.", "check_against_measurements": {"summary": "Barriers for holes were compared with 18 photoemission values from three groups, mostly of simple oxides on GaN. A change of insulator within one group's values was 0.63 eV off, against 1.03 eV for predicting no change, but among the metal oxides alone it was hardly better than predicting no change. Barriers for electrons failed the same check (1.6 eV off, no better than no change), and oxynitrides, the interface's own dipole and the other properties are unchecked.", "properties": {"barrier for holes": {"bar": "missed, with an error in a change of 0.63 eV, where 0.5 was allowed and predicting no change gives 1.03", "least_change_taken_as_resolved": "0.65 eV"}}, "failed": {"barrier for electrons": "an error in a change of 1.63 eV, against a bar of 0.50 and 1.60 for predicting no change"}}, "known_limit": "Against 12 measured cases on GaN and SiC, ten of this method's conduction edges were within about 0.8 eV, as often high as low. MgO's was about 3 eV too low, and that of an oxide of Al and Ti 1.5 eV too high. So a change in the barrier for electrons between insulators was no better than predicting none.", "caveats": ["By our own rule, a cell is partly crystallised if its cations' strongest Bragg peak is over half a perfect crystal's. Glassy ones have 0.15 to 0.4 of it, and some lie between.", "The hybrid's gaps of these glasses can miss those of real films by about 2 eV either way. Silica's is 9.9 eV against a measured 8.9 (Afanas'ev and Stesmans, 2000), and MgO's barriers on GaN are 2.3 eV for holes and 0.1 for electrons, against a measured 1.2 and 2.8 (Supardan and colleagues, 2019)."], "quench_ps": 13.8, "partly_crystallised": false, "strongest_bragg_peak_of_the_cations": 0.247, "barriers_ev": {"electrons": 0.779, "holes": 2.348}, "r2scan_gap_at_one_k_point_ev": 1.84, "largest_force_left_ev_angstrom": 0.079, "structure_from_learned_potential": {"lattice_angstrom": [[9.567, 5.524, 0.0], [-9.567, 5.524, 0.0], [0.0, 0.0, 48.611]], "sites_fractional": [["Ga", 0.9998, 0.5015, 0.5768], ["Ga", 0.1673, 0.8337, 0.5773], ["Ga", 0.9965, 0.9972, 0.5776], ["Ga", 0.1726, 0.3291, 0.5791], ["Ga", 0.3327, 0.6675, 0.5777], ["Ga", 0.3332, 0.1642, 0.5748], ["Ga", 0.5155, 0.5025, 0.5769], ["Ga", 0.664, 0.8331, 0.578], ["Ga", 0.5002, 0.9986, 0.577], ["Ga", 0.6635, 0.3364, 0.5789], ["Ga", 0.8277, 0.6686, 0.5792], ["Ga", 0.8343, 0.1654, 0.5772], ["N", 0.1678, 0.6663, 0.5638], ["N", 0.3342, 0.9972, 0.5638], ["N", 0.1668, 0.1656, 0.5633], ["N", 0.3405, 0.5011, 0.5663], ["N", 0.4975, 0.8317, 0.5639], ["N", 0.4998, 0.3318, 0.5629], ["N", 0.6684, 0.6723, 0.563], ["N", 0.8293, 0.997, 0.5639], ["N", 0.6661, 0.1695, 0.5643], ["N", 0.8322, 0.5019, 0.5651], ["N", 0.002, 0.8343, 0.5639], ["N", 0.0066, 0.3347, 0.5657], ["Ga", 0.1671, 0.667, 0.5238], ["Ga", 0.3334, 0.999, 0.5237], ["Ga", 0.1662, 0.1667, 0.5237], ["Ga", 0.3346, 0.5001, 0.5248], ["Ga", 0.5, 0.8331, 0.524], ["Ga", 0.5006, 0.3334, 0.5234], ["Ga", 0.6675, 0.6679, 0.5236], ["Ga", 0.8325, 0.9991, 0.5241], ["Ga", 0.6663, 0.1674, 0.5243], ["Ga", 0.8325, 0.5005, 0.5246], ["Ga", 0.0002, 0.8336, 0.5242], ["Ga", 0.0013, 0.3334, 0.5246], ["N", 0.0, 0.5, 0.5106], ["N", 0.1667, 0.8333, 0.5106], ["N", 0.0, 0.0, 0.5106], ["N", 0.1667, 0.3333, 0.5106], ["N", 0.3333, 0.6667, 0.5106], ["N", 0.3333, 0.1667, 0.5106], ["N", 0.5, 0.5, 0.5106], ["N", 0.6667, 0.8333, 0.5106], ["N", 0.5, 0.0, 0.5106], ["N", 0.6667, 0.3333, 0.5106], ["N", 0.8333, 0.6667, 0.5106], ["N", 0.8333, 0.1667, 0.5106], ["Ga", 0.0, 0.5, 0.4703], ["Ga", 0.1667, 0.8333, 0.4703], ["Ga", 0.0, 0.0, 0.4703], ["Ga", 0.1667, 0.3333, 0.4703], ["Ga", 0.3333, 0.6667, 0.4703], ["Ga", 0.3333, 0.1667, 0.4703], ["Ga", 0.5, 0.5, 0.4703], ["Ga", 0.6667, 0.8333, 0.4703], ["Ga", 0.5, 0.0, 0.4703], ["Ga", 0.6667, 0.3333, 0.4703], ["Ga", 0.8333, 0.6667, 0.4703], ["Ga", 0.8333, 0.1667, 0.4703], ["N", 0.1667, 0.6667, 0.4572], ["N", 0.3333, 1.0, 0.4572], ["N", 0.1667, 0.1667, 0.4572], ["N", 0.3333, 0.5, 0.4572], ["N", 0.5, 0.8333, 0.4572], ["N", 0.5, 0.3333, 0.4572], ["N", 0.6667, 0.6667, 0.4572], ["N", 0.8333, 1.0, 0.4572], ["N", 0.6667, 0.1667, 0.4572], ["N", 0.8333, 0.5, 0.4572], ["N", 0.0, 0.8333, 0.4572], ["N", 1.0, 0.3333, 0.4572], ["Ga", 0.1667, 0.6667, 0.4169], ["Ga", 0.3333, 1.0, 0.4169], ["Ga", 0.1667, 0.1667, 0.4169], ["Ga", 0.3333, 0.5, 0.4169], ["Ga", 0.5, 0.8333, 0.4169], ["Ga", 0.5, 0.3333, 0.4169], ["Ga", 0.6667, 0.6667, 0.4169], ["Ga", 0.8333, 1.0, 0.4169], ["Ga", 0.6667, 0.1667, 0.4169], ["Ga", 0.8333, 0.5, 0.4169], ["Ga", 0.0, 0.8333, 0.4169], ["Ga", 1.0, 0.3333, 0.4169], ["N", 0.0, 0.5, 0.4037], ["N", 0.1667, 0.8333, 0.4037], ["N", 0.0, 0.0, 0.4037], ["N", 0.1667, 0.3333, 0.4037], ["N", 0.3333, 0.6667, 0.4037], ["N", 0.3333, 0.1667, 0.4037], ["N", 0.5, 0.5, 0.4037], ["N", 0.6667, 0.8333, 0.4037], ["N", 0.5, 0.0, 0.4037], ["N", 0.6667, 0.3333, 0.4037], ["N", 0.8333, 0.6667, 0.4037], ["N", 0.8333, 0.1667, 0.4037], ["Ga", 0.0, 0.5, 0.3635], ["Ga", 0.1667, 0.8333, 0.3635], ["Ga", 0.0, 0.0, 0.3635], ["Ga", 0.1667, 0.3333, 0.3635], ["Ga", 0.3333, 0.6667, 0.3635], ["Ga", 0.3333, 0.1667, 0.3635], ["Ga", 0.5, 0.5, 0.3635], ["Ga", 0.6667, 0.8333, 0.3635], ["Ga", 0.5, 0.0, 0.3635], ["Ga", 0.6667, 0.3333, 0.3635], ["Ga", 0.8333, 0.6667, 0.3635], ["Ga", 0.8333, 0.1667, 0.3635], ["N", 0.1667, 0.6667, 0.3503], ["N", 0.3333, 1.0, 0.3503], ["N", 0.1667, 0.1667, 0.3503], ["N", 0.3333, 0.5, 0.3503], ["N", 0.5, 0.8333, 0.3503], ["N", 0.5, 0.3333, 0.3503], ["N", 0.6667, 0.6667, 0.3503], ["N", 0.8333, 1.0, 0.3503], ["N", 0.6667, 0.1667, 0.3503], ["N", 0.8333, 0.5, 0.3503], ["N", 0.0, 0.8333, 0.3503], ["N", 1.0, 0.3333, 0.3503], ["H", 0.3333, 1.0, 0.3293], ["H", 0.1667, 0.1667, 0.3293], ["H", 0.3333, 0.5, 0.3293], ["H", 0.5, 0.8333, 0.3293], ["H", 0.6667, 0.6667, 0.3293], ["H", 0.6667, 0.1667, 0.3293], ["H", 0.8333, 0.5, 0.3293], ["H", 0.0, 0.8333, 0.3293], ["H", 1.0, 0.3333, 0.3293], ["Ga", 0.0037, 0.5022, 0.0013], ["Ga", 0.173, 0.835, 0.0007], ["Ga", 0.0079, 0.0027, 0.9997], ["Ga", 0.1703, 0.3318, 0.9993], ["Ga", 0.3297, 0.6624, 0.0007], ["Ga", 0.3369, 0.1664, 0.0015], ["Ga", 0.5053, 0.5036, 1.0], ["Ga", 0.6696, 0.8301, 0.0021], ["Ga", 0.5035, 0.9978, 0.9987], ["Ga", 0.6769, 0.3384, 0.9993], ["Ga", 0.8354, 0.6682, 0.0007], ["Ga", 0.8366, 0.164, 0.9992], ["N", 0.1676, 0.6664, 0.0148], ["N", 0.3406, 0.0023, 0.0133], ["N", 0.1717, 0.1688, 0.0142], ["N", 0.3367, 0.4981, 0.013], ["N", 0.4998, 0.8291, 0.013], ["N", 0.5068, 0.336, 0.0123], ["N", 0.6694, 0.6656, 0.0142], ["N", 0.8379, 0.9982, 0.0134], ["N", 0.6706, 0.1683, 0.0123], ["N", 0.8379, 0.5031, 0.0138], ["N", 0.0037, 0.8332, 0.0128], ["N", 0.0028, 0.3329, 0.012], ["Ga", 0.1668, 0.6667, 0.054], ["Ga", 0.3348, 0.0003, 0.0534], ["Ga", 0.1671, 0.1671, 0.0537], ["Ga", 0.3337, 0.4995, 0.0531], ["Ga", 0.4994, 0.8328, 0.0532], ["Ga", 0.5013, 0.334, 0.053], ["Ga", 0.6669, 0.6663, 0.054], ["Ga", 0.8346, 0.0003, 0.0534], ["Ga", 0.6671, 0.167, 0.0527], ["Ga", 0.8337, 0.5003, 0.0536], ["Ga", 0.0007, 0.8336, 0.0531], ["Ga", 0.0005, 0.333, 0.0528], ["N", 0.0, 0.5, 0.0666], ["N", 0.1667, 0.8333, 0.0666], ["N", 0.0, 0.0, 0.0666], ["N", 0.1667, 0.3333, 0.0666], ["N", 0.3333, 0.6667, 0.0666], ["N", 0.3333, 0.1667, 0.0666], ["N", 0.5, 0.5, 0.0666], ["N", 0.6667, 0.8333, 0.0666], ["N", 0.5, 0.0, 0.0666], ["N", 0.6667, 0.3333, 0.0666], ["N", 0.8333, 0.6667, 0.0666], ["N", 0.8333, 0.1667, 0.0666], ["Ga", 0.0, 0.5, 0.1069], ["Ga", 0.1667, 0.8333, 0.1069], ["Ga", 0.0, 0.0, 0.1069], ["Ga", 0.1667, 0.3333, 0.1069], ["Ga", 0.3333, 0.6667, 0.1069], ["Ga", 0.3333, 0.1667, 0.1069], ["Ga", 0.5, 0.5, 0.1069], ["Ga", 0.6667, 0.8333, 0.1069], ["Ga", 0.5, 0.0, 0.1069], ["Ga", 0.6667, 0.3333, 0.1069], ["Ga", 0.8333, 0.6667, 0.1069], ["Ga", 0.8333, 0.1667, 0.1069], ["N", 0.1667, 0.6667, 0.12], ["N", 0.3333, 1.0, 0.12], ["N", 0.1667, 0.1667, 0.12], ["N", 0.3333, 0.5, 0.12], ["N", 0.5, 0.8333, 0.12], ["N", 0.5, 0.3333, 0.12], ["N", 0.6667, 0.6667, 0.12], ["N", 0.8333, 1.0, 0.12], ["N", 0.6667, 0.1667, 0.12], ["N", 0.8333, 0.5, 0.12], ["N", 0.0, 0.8333, 0.12], ["N", 1.0, 0.3333, 0.12], ["Ga", 0.1667, 0.6667, 0.1603], ["Ga", 0.3333, 1.0, 0.1603], ["Ga", 0.1667, 0.1667, 0.1603], ["Ga", 0.3333, 0.5, 0.1603], ["Ga", 0.5, 0.8333, 0.1603], ["Ga", 0.5, 0.3333, 0.1603], ["Ga", 0.6667, 0.6667, 0.1603], ["Ga", 0.8333, 1.0, 0.1603], ["Ga", 0.6667, 0.1667, 0.1603], ["Ga", 0.8333, 0.5, 0.1603], ["Ga", 0.0, 0.8333, 0.1603], ["Ga", 1.0, 0.3333, 0.1603], ["N", 0.0, 0.5, 0.1734], ["N", 0.1667, 0.8333, 0.1734], ["N", 0.0, 0.0, 0.1734], ["N", 0.1667, 0.3333, 0.1734], ["N", 0.3333, 0.6667, 0.1734], ["N", 0.3333, 0.1667, 0.1734], ["N", 0.5, 0.5, 0.1734], ["N", 0.6667, 0.8333, 0.1734], ["N", 0.5, 0.0, 0.1734], ["N", 0.6667, 0.3333, 0.1734], ["N", 0.8333, 0.6667, 0.1734], ["N", 0.8333, 0.1667, 0.1734], ["Ga", 0.0, 0.5, 0.2137], ["Ga", 0.1667, 0.8333, 0.2137], ["Ga", 0.0, 0.0, 0.2137], ["Ga", 0.1667, 0.3333, 0.2137], ["Ga", 0.3333, 0.6667, 0.2137], ["Ga", 0.3333, 0.1667, 0.2137], ["Ga", 0.5, 0.5, 0.2137], ["Ga", 0.6667, 0.8333, 0.2137], ["Ga", 0.5, 0.0, 0.2137], ["Ga", 0.6667, 0.3333, 0.2137], ["Ga", 0.8333, 0.6667, 0.2137], ["Ga", 0.8333, 0.1667, 0.2137], ["N", 0.1667, 0.6667, 0.2269], ["N", 0.3333, 1.0, 0.2269], ["N", 0.1667, 0.1667, 0.2269], ["N", 0.3333, 0.5, 0.2269], ["N", 0.5, 0.8333, 0.2269], ["N", 0.5, 0.3333, 0.2269], ["N", 0.6667, 0.6667, 0.2269], ["N", 0.8333, 1.0, 0.2269], ["N", 0.6667, 0.1667, 0.2269], ["N", 0.8333, 0.5, 0.2269], ["N", 0.0, 0.8333, 0.2269], ["N", 1.0, 0.3333, 0.2269], ["H", 0.3333, 1.0, 0.2479], ["H", 0.1667, 0.1667, 0.2479], ["H", 0.3333, 0.5, 0.2479], ["H", 0.5, 0.8333, 0.2479], ["H", 0.6667, 0.6667, 0.2479], ["H", 0.6667, 0.1667, 0.2479], ["H", 0.8333, 0.5, 0.2479], ["H", 0.0, 0.8333, 0.2479], ["H", 1.0, 0.3333, 0.2479], ["O", 0.3576, 0.7133, 0.8025], ["O", 0.6443, 0.5093, 0.6063], ["O", 0.6439, 0.4322, 0.8629], ["O", 0.9847, 0.803, 0.8141], ["O", 0.4996, 0.9078, 0.7206], ["Ge", 0.662, 0.1441, 0.6288], ["O", 0.9865, 0.4137, 0.8586], ["O", 0.659, 0.8543, 0.8051], ["O", 0.325, 0.682, 0.6171], ["Sc", 0.5082, 0.3446, 0.9419], ["Ge", 0.8526, 0.5375, 0.943], ["Ge", 0.8979, 0.216, 0.6922], ["O", 0.2556, 0.6778, 0.9166], ["O", 0.3289, 0.322, 0.9219], ["Ge", 0.1464, 0.7255, 0.7307], ["O", 0.5496, 0.4425, 0.7014], ["Sc", 0.0239, 0.8565, 0.9074], ["Ge", 0.0754, 0.681, 0.6329], ["Ge", 0.6614, 0.9507, 0.8336], ["O", 0.5494, 0.4419, 0.764], ["O", 0.2245, 0.125, 0.7049], ["Sc", 0.1847, 0.2608, 0.8882], ["O", 0.6992, 0.379, 0.9614], ["O", 0.4415, 0.952, 0.8981], ["O", 0.5071, 0.8623, 0.6664], ["O", 0.1109, 0.5966, 0.662], ["O", 0.322, 0.6972, 0.8625], ["Ge", 0.1242, 0.8237, 0.7925], ["O", 0.6821, 0.5195, 0.9198], ["Sc", 0.4785, 0.7961, 0.8957], ["O", 0.0298, 0.2161, 0.7138], ["O", 0.951, 0.9002, 0.8694], ["O", 0.6351, 0.8076, 0.6157], ["O", 0.6809, 0.1482, 0.6637], ["O", 0.9516, 0.1609, 0.882], ["Ge", 0.9397, 0.5321, 0.6813], ["O", 0.1742, 0.0601, 0.8383], ["O", 0.1702, 0.1423, 0.6558], ["O", 0.5187, 0.9855, 0.6155], ["O", 0.0991, 0.7885, 0.8742], ["O", 0.0184, 0.6954, 0.9282], ["O", 0.5025, 0.6985, 0.7564], ["Ge", 0.8741, 0.2378, 0.8623], ["O", 0.6493, 0.864, 0.865], ["Sc", 0.3144, 0.5029, 0.9337], ["Ge", 0.6704, 0.6815, 0.9386], ["Ge", 0.4701, 0.3095, 0.8528], ["O", 0.5582, 0.2507, 0.9096], ["O", 0.5119, 0.6603, 0.7036], ["O", 0.9307, 0.3861, 0.6978], ["O", 0.2296, 0.9063, 0.7293], ["O", 0.7793, 0.4405, 0.6617], ["Ge", 0.4401, 0.7324, 0.725], ["O", 0.8808, 0.9206, 0.6604], ["O", 0.8045, 0.1211, 0.8336], ["O", 0.4867, 0.5581, 0.8081], ["Sc", 0.2255, 0.4991, 0.6462], ["Ge", 0.5066, 0.7106, 0.7912], ["O", 0.818, 0.8045, 0.9173], ["O", 0.2231, 0.8372, 0.965], ["O", 0.1815, 0.3164, 0.9612], ["O", 0.5048, 0.957, 0.8354], ["Ge", 0.3031, 0.2567, 0.6341], ["O", 0.4509, 0.2779, 0.8155], ["O", 0.7148, 0.223, 0.8768], ["O", 0.4519, 0.1976, 0.7376], ["Ge", 0.7059, 0.4039, 0.8944], ["Sc", 0.8216, 0.9479, 0.8894], ["Ge", 0.4709, 0.3635, 0.7321], ["Ge", 0.3402, 0.0669, 0.7138], ["O", 0.5206, 0.5232, 0.9608], ["O", 0.4673, 0.3737, 0.6516], ["O", 0.4326, 0.6067, 0.651], ["O", 0.2807, 0.407, 0.6802], ["O", 0.9934, 0.6446, 0.7108], ["O", 0.6769, 0.8243, 0.963], ["O", 0.3481, 0.1676, 0.612], ["Ge", 0.4866, 0.5323, 0.6788], ["O", 0.6412, 0.2898, 0.6181], ["O", 0.5166, 0.6615, 0.9192], ["O", 0.9973, 0.5331, 0.9631], ["O", 0.6759, 0.9579, 0.9146], ["O", 0.0107, 0.0891, 0.6099], ["O", 0.5338, 0.9844, 0.962], ["Ge", 0.2018, 0.2709, 0.7064], ["O", 0.2537, 0.273, 0.7908], ["O", 0.2363, 0.3621, 0.6181], ["O", 0.2279, 0.0038, 0.7836], ["O", 0.9633, 0.7061, 0.6569], ["Ge", 0.5317, 0.114, 0.8855], ["O", 0.4455, 0.0657, 0.6878], ["Ge", 0.2568, 0.1327, 0.8073], ["O", 0.1846, 0.4328, 0.9], ["Ge", 0.1881, 0.1665, 0.9463], ["O", 0.0047, 0.5247, 0.6143], ["O", 0.8147, 0.1707, 0.614], ["O", 0.8748, 0.7755, 0.6113], ["Ge", 0.6818, 0.9861, 0.9496], ["O", 0.8085, 0.6587, 0.9621], ["O", 0.1249, 0.0785, 0.9131], ["Ge", 0.1661, 0.6831, 0.947], ["Ge", 0.4932, 0.7889, 0.6343], ["O", 0.4334, 0.1406, 0.8609], ["O", 0.8315, 0.1303, 0.962], ["O", 0.0554, 0.0172, 0.9636], ["Ge", 0.9956, 0.0838, 0.645], ["O", 0.268, 0.6081, 0.9648], ["O", 0.9737, 0.2182, 0.6595], ["O", 0.6786, 0.614, 0.6584], ["O", 0.346, 0.183, 0.963], ["Ge", 0.5758, 0.0115, 0.6891], ["Ge", 0.837, 0.7585, 0.6459], ["Ge", 0.6489, 0.441, 0.6397], ["O", 0.0914, 0.7055, 0.7667], ["Ge", 0.3487, 0.794, 0.8323], ["O", 0.3114, 0.3635, 0.7346], ["Ge", 0.0624, 0.872, 0.8469], ["Ge", 0.4347, 0.4026, 0.791], ["O", 0.8637, 0.4486, 0.9107], ["Sc", 0.1328, 0.5687, 0.8825], ["O", 0.1741, 0.8339, 0.6155], ["O", 0.2538, 0.6511, 0.7269], ["O", 0.3407, 0.3426, 0.8615], ["O", 0.2119, 0.8224, 0.8239], ["O", 0.7461, 0.0793, 0.7061]]}, "structure_after_r2scan": {"lattice_angstrom": [[9.567, 5.524, 0.0], [-9.567, 5.524, 0.0], [0.0, 0.0, 48.611]], "sites_fractional": [["Ga", 0.0001, 0.4999, 0.5769], ["Ga", 0.1657, 0.8324, 0.5774], ["Ga", 0.9955, 0.9978, 0.577], ["Ga", 0.1716, 0.3291, 0.5785], ["Ga", 0.3315, 0.6669, 0.5773], ["Ga", 0.332, 0.1632, 0.5746], ["Ga", 0.5135, 0.5007, 0.577], ["Ga", 0.6624, 0.8314, 0.5779], ["Ga", 0.4996, 0.9979, 0.5768], ["Ga", 0.6614, 0.3339, 0.5786], ["Ga", 0.8275, 0.6686, 0.5786], ["Ga", 0.8327, 0.1648, 0.577], ["N", 0.1667, 0.6658, 0.5636], ["N", 0.3329, 0.996, 0.5639], ["N", 0.1656, 0.1653, 0.5632], ["N", 0.3395, 0.5006, 0.5662], ["N", 0.4969, 0.8308, 0.5638], ["N", 0.4985, 0.3305, 0.5627], ["N", 0.6675, 0.671, 0.563], ["N", 0.8272, 0.9962, 0.5638], ["N", 0.6649, 0.1687, 0.5639], ["N", 0.8317, 0.5007, 0.5657], ["N", 0.0011, 0.8344, 0.5639], ["N", 0.0054, 0.3336, 0.5654], ["Ga", 0.167, 0.6671, 0.5238], ["Ga", 0.3333, 0.9989, 0.5238], ["Ga", 0.1661, 0.1667, 0.5236], ["Ga", 0.3346, 0.5002, 0.5247], ["Ga", 0.5, 0.8331, 0.5239], ["Ga", 0.5005, 0.3333, 0.5233], ["Ga", 0.6673, 0.6679, 0.5236], ["Ga", 0.832, 0.999, 0.524], ["Ga", 0.6662, 0.1673, 0.5241], ["Ga", 0.8326, 0.5003, 0.5247], ["Ga", 0.0003, 0.8337, 0.5241], ["Ga", 0.0011, 0.3333, 0.5245], ["N", 0.0, 0.5, 0.5106], ["N", 0.1667, 0.8333, 0.5106], ["N", 0.0, 0.0, 0.5106], ["N", 0.1667, 0.3333, 0.5106], ["N", 0.3333, 0.6667, 0.5106], ["N", 0.3333, 0.1667, 0.5106], ["N", 0.5, 0.5, 0.5106], ["N", 0.6667, 0.8333, 0.5106], ["N", 0.5, 0.0, 0.5106], ["N", 0.6667, 0.3333, 0.5106], ["N", 0.8333, 0.6667, 0.5106], ["N", 0.8333, 0.1667, 0.5106], ["Ga", 0.0, 0.5, 0.4703], ["Ga", 0.1667, 0.8333, 0.4703], ["Ga", 0.0, 0.0, 0.4703], ["Ga", 0.1667, 0.3333, 0.4703], ["Ga", 0.3333, 0.6667, 0.4703], ["Ga", 0.3333, 0.1667, 0.4703], ["Ga", 0.5, 0.5, 0.4703], ["Ga", 0.6667, 0.8333, 0.4703], ["Ga", 0.5, 0.0, 0.4703], ["Ga", 0.6667, 0.3333, 0.4703], ["Ga", 0.8333, 0.6667, 0.4703], ["Ga", 0.8333, 0.1667, 0.4703], ["N", 0.1667, 0.6667, 0.4572], ["N", 0.3333, 1.0, 0.4572], ["N", 0.1667, 0.1667, 0.4572], ["N", 0.3333, 0.5, 0.4572], ["N", 0.5, 0.8333, 0.4572], ["N", 0.5, 0.3333, 0.4572], ["N", 0.6667, 0.6667, 0.4572], ["N", 0.8333, 1.0, 0.4572], ["N", 0.6667, 0.1667, 0.4572], ["N", 0.8333, 0.5, 0.4572], ["N", 0.0, 0.8333, 0.4572], ["N", 1.0, 0.3333, 0.4572], ["Ga", 0.1667, 0.6667, 0.4169], ["Ga", 0.3333, 1.0, 0.4169], ["Ga", 0.1667, 0.1667, 0.4169], ["Ga", 0.3333, 0.5, 0.4169], ["Ga", 0.5, 0.8333, 0.4169], ["Ga", 0.5, 0.3333, 0.4169], ["Ga", 0.6667, 0.6667, 0.4169], ["Ga", 0.8333, 1.0, 0.4169], ["Ga", 0.6667, 0.1667, 0.4169], ["Ga", 0.8333, 0.5, 0.4169], ["Ga", 0.0, 0.8333, 0.4169], ["Ga", 1.0, 0.3333, 0.4169], ["N", 0.0, 0.5, 0.4037], ["N", 0.1667, 0.8333, 0.4037], ["N", 0.0, 0.0, 0.4037], ["N", 0.1667, 0.3333, 0.4037], ["N", 0.3333, 0.6667, 0.4037], ["N", 0.3333, 0.1667, 0.4037], ["N", 0.5, 0.5, 0.4037], ["N", 0.6667, 0.8333, 0.4037], ["N", 0.5, 0.0, 0.4037], ["N", 0.6667, 0.3333, 0.4037], ["N", 0.8333, 0.6667, 0.4037], ["N", 0.8333, 0.1667, 0.4037], ["Ga", 0.0, 0.5, 0.3635], ["Ga", 0.1667, 0.8333, 0.3635], ["Ga", 0.0, 0.0, 0.3635], ["Ga", 0.1667, 0.3333, 0.3635], ["Ga", 0.3333, 0.6667, 0.3635], ["Ga", 0.3333, 0.1667, 0.3635], ["Ga", 0.5, 0.5, 0.3635], ["Ga", 0.6667, 0.8333, 0.3635], ["Ga", 0.5, 0.0, 0.3635], ["Ga", 0.6667, 0.3333, 0.3635], ["Ga", 0.8333, 0.6667, 0.3635], ["Ga", 0.8333, 0.1667, 0.3635], ["N", 0.1667, 0.6667, 0.3503], ["N", 0.3333, 1.0, 0.3503], ["N", 0.1667, 0.1667, 0.3503], ["N", 0.3333, 0.5, 0.3503], ["N", 0.5, 0.8333, 0.3503], ["N", 0.5, 0.3333, 0.3503], ["N", 0.6667, 0.6667, 0.3503], ["N", 0.8333, 1.0, 0.3503], ["N", 0.6667, 0.1667, 0.3503], ["N", 0.8333, 0.5, 0.3503], ["N", 0.0, 0.8333, 0.3503], ["N", 1.0, 0.3333, 0.3503], ["H", 0.3333, 1.0, 0.3293], ["H", 0.1667, 0.1667, 0.3293], ["H", 0.3333, 0.5, 0.3293], ["H", 0.5, 0.8333, 0.3293], ["H", 0.6667, 0.6667, 0.3293], ["H", 0.6667, 0.1667, 0.3293], ["H", 0.8333, 0.5, 0.3293], ["H", 0.0, 0.8333, 0.3293], ["H", 1.0, 0.3333, 0.3293], ["Ga", 0.9995, 0.5025, 0.0011], ["Ga", 0.1692, 0.8354, 0.0007], ["Ga", 0.0034, 0.0022, 0.9996], ["Ga", 0.1658, 0.3318, 0.9993], ["Ga", 0.3258, 0.6626, 0.0004], ["Ga", 0.3324, 0.1664, 0.0013], ["Ga", 0.5014, 0.5043, 1.0], ["Ga", 0.6656, 0.8304, 0.0021], ["Ga", 0.4994, 0.9982, 0.9993], ["Ga", 0.6725, 0.3385, 0.999], ["Ga", 0.8315, 0.6687, 0.0004], ["Ga", 0.8322, 0.1636, 0.9989], ["N", 0.164, 0.6667, 0.0146], ["N", 0.3365, 0.0025, 0.0133], ["N", 0.1679, 0.1688, 0.0141], ["N", 0.3327, 0.4984, 0.0128], ["N", 0.4962, 0.8291, 0.0131], ["N", 0.5028, 0.3362, 0.012], ["N", 0.666, 0.6661, 0.0141], ["N", 0.8341, 0.9985, 0.0133], ["N", 0.6673, 0.169, 0.0122], ["N", 0.8339, 0.5032, 0.0136], ["N", 0.0001, 0.8334, 0.0127], ["N", 0.9986, 0.333, 0.0117], ["Ga", 0.1664, 0.6668, 0.054], ["Ga", 0.3342, 0.0004, 0.0534], ["Ga", 0.1667, 0.1671, 0.0537], ["Ga", 0.3331, 0.4996, 0.0532], ["Ga", 0.4989, 0.8327, 0.0533], ["Ga", 0.5008, 0.3339, 0.0529], ["Ga", 0.6666, 0.6664, 0.054], ["Ga", 0.8341, 0.0003, 0.0533], ["Ga", 0.6668, 0.1672, 0.0527], ["Ga", 0.8332, 0.5004, 0.0535], ["Ga", 0.0001, 0.8335, 0.0531], ["Ga", 0.9998, 0.333, 0.0528], ["N", 0.0, 0.5, 0.0666], ["N", 0.1667, 0.8333, 0.0666], ["N", 0.0, 0.0, 0.0666], ["N", 0.1667, 0.3333, 0.0666], ["N", 0.3333, 0.6667, 0.0666], ["N", 0.3333, 0.1667, 0.0666], ["N", 0.5, 0.5, 0.0666], ["N", 0.6667, 0.8333, 0.0666], ["N", 0.5, 0.0, 0.0666], ["N", 0.6667, 0.3333, 0.0666], ["N", 0.8333, 0.6667, 0.0666], ["N", 0.8333, 0.1667, 0.0666], ["Ga", 0.0, 0.5, 0.1069], ["Ga", 0.1667, 0.8333, 0.1069], ["Ga", 0.0, 0.0, 0.1069], ["Ga", 0.1667, 0.3333, 0.1069], ["Ga", 0.3333, 0.6667, 0.1069], ["Ga", 0.3333, 0.1667, 0.1069], ["Ga", 0.5, 0.5, 0.1069], ["Ga", 0.6667, 0.8333, 0.1069], ["Ga", 0.5, 0.0, 0.1069], ["Ga", 0.6667, 0.3333, 0.1069], ["Ga", 0.8333, 0.6667, 0.1069], ["Ga", 0.8333, 0.1667, 0.1069], ["N", 0.1667, 0.6667, 0.12], ["N", 0.3333, 1.0, 0.12], ["N", 0.1667, 0.1667, 0.12], ["N", 0.3333, 0.5, 0.12], ["N", 0.5, 0.8333, 0.12], ["N", 0.5, 0.3333, 0.12], ["N", 0.6667, 0.6667, 0.12], ["N", 0.8333, 1.0, 0.12], ["N", 0.6667, 0.1667, 0.12], ["N", 0.8333, 0.5, 0.12], ["N", 0.0, 0.8333, 0.12], ["N", 1.0, 0.3333, 0.12], ["Ga", 0.1667, 0.6667, 0.1603], ["Ga", 0.3333, 1.0, 0.1603], ["Ga", 0.1667, 0.1667, 0.1603], ["Ga", 0.3333, 0.5, 0.1603], ["Ga", 0.5, 0.8333, 0.1603], ["Ga", 0.5, 0.3333, 0.1603], ["Ga", 0.6667, 0.6667, 0.1603], ["Ga", 0.8333, 1.0, 0.1603], ["Ga", 0.6667, 0.1667, 0.1603], ["Ga", 0.8333, 0.5, 0.1603], ["Ga", 0.0, 0.8333, 0.1603], ["Ga", 1.0, 0.3333, 0.1603], ["N", 0.0, 0.5, 0.1734], ["N", 0.1667, 0.8333, 0.1734], ["N", 0.0, 0.0, 0.1734], ["N", 0.1667, 0.3333, 0.1734], ["N", 0.3333, 0.6667, 0.1734], ["N", 0.3333, 0.1667, 0.1734], ["N", 0.5, 0.5, 0.1734], ["N", 0.6667, 0.8333, 0.1734], ["N", 0.5, 0.0, 0.1734], ["N", 0.6667, 0.3333, 0.1734], ["N", 0.8333, 0.6667, 0.1734], ["N", 0.8333, 0.1667, 0.1734], ["Ga", 0.0, 0.5, 0.2137], ["Ga", 0.1667, 0.8333, 0.2137], ["Ga", 0.0, 0.0, 0.2137], ["Ga", 0.1667, 0.3333, 0.2137], ["Ga", 0.3333, 0.6667, 0.2137], ["Ga", 0.3333, 0.1667, 0.2137], ["Ga", 0.5, 0.5, 0.2137], ["Ga", 0.6667, 0.8333, 0.2137], ["Ga", 0.5, 0.0, 0.2137], ["Ga", 0.6667, 0.3333, 0.2137], ["Ga", 0.8333, 0.6667, 0.2137], ["Ga", 0.8333, 0.1667, 0.2137], ["N", 0.1667, 0.6667, 0.2269], ["N", 0.3333, 1.0, 0.2269], ["N", 0.1667, 0.1667, 0.2269], ["N", 0.3333, 0.5, 0.2269], ["N", 0.5, 0.8333, 0.2269], ["N", 0.5, 0.3333, 0.2269], ["N", 0.6667, 0.6667, 0.2269], ["N", 0.8333, 1.0, 0.2269], ["N", 0.6667, 0.1667, 0.2269], ["N", 0.8333, 0.5, 0.2269], ["N", 0.0, 0.8333, 0.2269], ["N", 1.0, 0.3333, 0.2269], ["H", 0.3333, 1.0, 0.2479], ["H", 0.1667, 0.1667, 0.2479], ["H", 0.3333, 0.5, 0.2479], ["H", 0.5, 0.8333, 0.2479], ["H", 0.6667, 0.6667, 0.2479], ["H", 0.6667, 0.1667, 0.2479], ["H", 0.8333, 0.5, 0.2479], ["H", 0.0, 0.8333, 0.2479], ["H", 1.0, 0.3333, 0.2479], ["O", 0.337, 0.7081, 0.803], ["O", 0.6321, 0.5056, 0.6069], ["O", 0.6297, 0.4308, 0.8628], ["O", 0.9647, 0.8049, 0.8142], ["O", 0.4847, 0.8992, 0.72], ["Ge", 0.6586, 0.1436, 0.6286], ["O", 0.9667, 0.4112, 0.8585], ["O", 0.6381, 0.8523, 0.8057], ["O", 0.3245, 0.6787, 0.6168], ["Sc", 0.4952, 0.3451, 0.9417], ["Ge", 0.841, 0.5365, 0.9429], ["Ge", 0.8851, 0.2076, 0.6917], ["O", 0.2397, 0.6745, 0.9164], ["O", 0.3162, 0.3224, 0.9215], ["Ge", 0.1303, 0.7206, 0.7313], ["O", 0.5373, 0.436, 0.7021], ["Sc", 0.0065, 0.8556, 0.9076], ["Ge", 0.0735, 0.6772, 0.6334], ["Ge", 0.639, 0.9504, 0.8337], ["O", 0.5321, 0.4354, 0.7647], ["O", 0.2187, 0.1221, 0.7041], ["Sc", 0.1684, 0.2584, 0.8879], ["O", 0.6895, 0.3789, 0.961], ["O", 0.4214, 0.9499, 0.8981], ["O", 0.5005, 0.8573, 0.6661], ["O", 0.1075, 0.5938, 0.6628], ["O", 0.2994, 0.6948, 0.8628], ["Ge", 0.1038, 0.8234, 0.7927], ["O", 0.6697, 0.5199, 0.9195], ["Sc", 0.4571, 0.7928, 0.8961], ["O", 0.0169, 0.206, 0.7132], ["O", 0.9279, 0.8982, 0.8694], ["O", 0.6337, 0.8046, 0.6158], ["O", 0.6735, 0.1425, 0.6636], ["O", 0.9327, 0.1582, 0.8816], ["Ge", 0.9312, 0.5272, 0.6809], ["O", 0.1534, 0.0611, 0.8389], ["O", 0.1607, 0.1341, 0.6554], ["O", 0.5184, 0.9858, 0.6149], ["O", 0.0798, 0.7912, 0.8741], ["O", 0.005, 0.6926, 0.9272], ["O", 0.4875, 0.6948, 0.7571], ["Ge", 0.8544, 0.2353, 0.8622], ["O", 0.6268, 0.865, 0.8653], ["Sc", 0.2985, 0.5005, 0.9334], ["Ge", 0.6553, 0.6799, 0.9386], ["Ge", 0.4549, 0.3097, 0.853], ["O", 0.5423, 0.2513, 0.9097], ["O", 0.489, 0.6462, 0.7045], ["O", 0.9212, 0.3791, 0.6966], ["O", 0.216, 0.9011, 0.729], ["O", 0.7721, 0.4345, 0.6607], ["Ge", 0.423, 0.7247, 0.7255], ["O", 0.8741, 0.9102, 0.6604], ["O", 0.7827, 0.12, 0.8335], ["O", 0.4698, 0.5558, 0.8084], ["Sc", 0.2156, 0.496, 0.6448], ["Ge", 0.4873, 0.7076, 0.7919], ["O", 0.8006, 0.8036, 0.9172], ["O", 0.2066, 0.8379, 0.9642], ["O", 0.171, 0.3163, 0.9611], ["O", 0.4816, 0.9549, 0.8352], ["Ge", 0.294, 0.2514, 0.6342], ["O", 0.4335, 0.276, 0.8158], ["O", 0.6961, 0.221, 0.8771], ["O", 0.4404, 0.1908, 0.7381], ["Ge", 0.6912, 0.4032, 0.8944], ["Sc", 0.8001, 0.9459, 0.8895], ["Ge", 0.4565, 0.3554, 0.7327], ["Ge", 0.3312, 0.0614, 0.7138], ["O", 0.5111, 0.5241, 0.9608], ["O", 0.457, 0.3666, 0.6521], ["O", 0.4252, 0.6001, 0.6511], ["O", 0.2685, 0.3984, 0.6796], ["O", 0.9797, 0.6362, 0.711], ["O", 0.6634, 0.8225, 0.9629], ["O", 0.3397, 0.1639, 0.6118], ["Ge", 0.4708, 0.5216, 0.6795], ["O", 0.6344, 0.2874, 0.6178], ["O", 0.5004, 0.659, 0.9191], ["O", 0.9879, 0.5327, 0.9627], ["O", 0.6558, 0.9559, 0.9148], ["O", 0.9999, 0.0796, 0.6099], ["O", 0.519, 0.9815, 0.9623], ["Ge", 0.1893, 0.2637, 0.7061], ["O", 0.2359, 0.2723, 0.7913], ["O", 0.2288, 0.3573, 0.6178], ["O", 0.2108, 0.0038, 0.7842], ["O", 0.957, 0.6967, 0.6573], ["Ge", 0.5133, 0.1129, 0.886], ["O", 0.4367, 0.0605, 0.6877], ["Ge", 0.2386, 0.1323, 0.808], ["O", 0.1675, 0.4298, 0.8998], ["Ge", 0.1766, 0.166, 0.946], ["O", 0.0201, 0.5218, 0.6146], ["O", 0.8131, 0.1768, 0.6136], ["O", 0.8723, 0.7619, 0.612], ["Ge", 0.6672, 0.9838, 0.9499], ["O", 0.7993, 0.6581, 0.962], ["O", 0.112, 0.0783, 0.9128], ["Ge", 0.1538, 0.683, 0.9469], ["Ge", 0.4904, 0.7801, 0.6348], ["O", 0.415, 0.1402, 0.8615], ["O", 0.8183, 0.1287, 0.9616], ["O", 0.0422, 0.0179, 0.9631], ["Ge", 0.9859, 0.0739, 0.6449], ["O", 0.2606, 0.6117, 0.9645], ["O", 0.9594, 0.2049, 0.6593], ["O", 0.6695, 0.6065, 0.6589], ["O", 0.3347, 0.1829, 0.9627], ["Ge", 0.566, 0.0052, 0.689], ["Ge", 0.8285, 0.7478, 0.6462], ["Ge", 0.6383, 0.4358, 0.6397], ["O", 0.0694, 0.7055, 0.7668], ["Ge", 0.3265, 0.7908, 0.8325], ["O", 0.2971, 0.3558, 0.7346], ["Ge", 0.041, 0.8735, 0.8471], ["Ge", 0.4171, 0.4006, 0.7913], ["O", 0.8494, 0.4467, 0.9103], ["Sc", 0.1105, 0.5628, 0.883], ["O", 0.1699, 0.8288, 0.6156], ["O", 0.2374, 0.6455, 0.729], ["O", 0.3259, 0.3442, 0.8615], ["O", 0.1904, 0.8187, 0.8238], ["O", 0.734, 0.0716, 0.7062]]}, "definitions": "The barrier for holes is the channel's valence edge less the insulator's, and that for electrons is the insulator's conduction edge less the channel's. By our own rule, the glass's valence edge passes over one filled level for every 20 anions, which in oxides usually puts it 0.2 to 0.7 eV under the highest, and with nitrogen can put it further. Its conduction edge passes over up to as many empty levels that are spread over fewer than ten atoms.", "run_times": ["r²SCAN and HSE06 on the channel's crystal (4 atoms): 11 s on 16 vCPUs (Intel Xeon).", "melt, quench and vibrations of the glass with PET-MAD, 6 runs (116 atoms): 2,376 to 3,223 s each on 4 vCPUs (AMD EPYC).", "r²SCAN relaxation of the glass in the DFT code, 6 runs (116 atoms): 226 to 711 s each on 16 vCPUs (AMD EPYC, Intel Xeon).", "levels of the glass in the DFT code, once with HSE06 and twice with dielectric-dependent PBE0, 6 runs (116 atoms): 438 to 780 s each on 16 vCPUs (AMD EPYC).", "melt and quench of the insulator on the channel with PET-MAD, 10 runs (293 atoms): 1,274 to 1,779 s each on 16 vCPUs (AMD EPYC).", "r²SCAN relaxation of the stack in the DFT code, 10 runs (383 atoms): 318 to 1,146 s each on 16 vCPUs (AMD EPYC)."]}